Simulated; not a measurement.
{"formula": "Ca3Pt4Si4", "space_group": "Immm", "property": "surface energy and work function", "of": {"face": "(0 1 0)", "termination": "Ca3Pt4Si4, with Ca3Pt4Si4 at 2.12 Å beneath it as cut"}, "method": {"name": "r²SCAN on a slab", "program": "dft", "known_error": "In our r²SCAN tests, work functions were 0.2 eV too low on average and up to 0.7 (37 faces of 16 crystals), and five elements' mean surface energies within 21% of measurement; compounds' are untested."}, "notes": ["The surface stress is rough: in our test on one face of a metal, it went from 0.8 to 1.9 N/m with the mesh and the thickness.", "The cut breaks 20.1 Ca–Si (3.12 to 3.23 Å), 16.1 Ca–Pt (3.17 to 3.37 Å), 4.0 Pt–Pt (2.97 Å) and 4.0 Pt–Si (2.44 Å) bonds per nm², for the two new faces together.", "The slab is bare and stoichiometric. A learned potential (PET-OMat) chose its cut and starting positions, from which r²SCAN relaxed it. A reconstruction may have been missed, and no other thickness was tried.", "The values leave out spin–orbit coupling."], "values": {"surface_energy_J_per_m2": 1.11, "work_function_eV": 3.88, "tensile_surface_stress_averaged_over_directions_N_per_m": 0.9, "outer_atoms_move_out_from_slab_middle_A": {"Ca": -0.14, "Pt": {"least": -0.33, "greatest": 0.07}, "Si": {"least": 0.09, "greatest": 0.21}}}, "structure": {"cell": {"a": 4.152, "b": 4.245, "c": 23.941}, "sites": [["Ca", "2a", 0, 0, 0], ["Ca", "4j", 0.5, 0, 0.144], ["Pt", "4i", 0, 0, 0.2467], ["Pt", "4j", 0.5, 0, 0.4018], ["Si", "4i", 0, 0, 0.4512], ["Si", "4j", 0.5, 0, 0.3033]], "relaxed_in": "r²SCAN", "starting_structure": "a calculated one from the Alexandria database", "slab": {"atoms": 55, "thickness_A": 10.6, "surface_cell": {"a": 4.15, "b": 23.94, "gamma": 90.0}}}, "ground_state": {"method": "r²SCAN", "program": "dft", "energy_above_hull_meV_per_atom": 18, "magnetic_order": "none"}, "run_times": {"this_property": ["The learned potential PET-OMat, first guess at the structure, which DFT may not use (11 atoms): 8 s on 4 vCPUs (Intel Xeon).", "The learned potential PET-OMat, screening and relaxations of candidate slabs, 3 runs (at most 112 atoms): from 59 s (1 face) to 6.4 min (15 faces) on 16 vCPUs (AMD EPYC), summing to 8.7 min.", "r²SCAN relaxation in a fixed cell, 4 runs (cell with vacuum): from 49 s (33 atoms, 27 k-points, 6 steps) to 2.2 min (66 atoms, 15 k-points, 6 steps) on 16 vCPUs, summing to 5.7 min.", "r²SCAN single point, 8 runs: from 23 s (11 atoms, 1,302 k-points) to 3.3 min (33 atoms, 70 k-points, cell with vacuum) on 16 vCPUs, summing to 15 min.", "Together these used 7.8 vCPU-hours.", "These runs were for 4 cuts of its faces together."]}}